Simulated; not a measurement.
{"formula": "Cs2NaMnO4", "space_group": "P2_1/m", "property": "electric field gradients and quadrupole couplings", "method": {"name": "r²SCAN+U (U = 1.7 eV on Mn)", "program": "dft", "known_error": "In our tests on 74 crystals, none a known magnet or with a U, 83 quadrupole couplings lay typically 10% from the measured ones, but small ones can be far off, and in four salts with nearly degenerate d orbitals Fe's Mössbauer splittings were mostly 1.6 to 3 times too large."}, "notes": ["The gradients are for atoms at rest. Vzz is the tensor's principal value of largest size. A coupling is the size of eQVzz/h, for the isotope's tabulated quadrupole moment Q (Stone, IAEA, INDC(NDS)-0833, 2021). A site's number counts its element's sites in the structure's order.", "The gradients are those of the magnetic state, whose order, uneven filling of the orbitals or slight distortion can give a site a gradient or an asymmetry that the structure's symmetry forbids. Where it makes a site's atoms differ, the largest is given. An NQR line leaves out the hyperfine field of that order, which would split it.", "The remaining notes are on the crystal's structure and ground state.", "In our tests on oxides, the gap in r²SCAN with a U missed measured ones by 0.5 eV on average, and was about as often too wide as too narrow.", "r²SCAN+U can choose the wrong magnetic order, or give one to a crystal that really has none."], "caution": "The crystal's structure or ground state is in some doubt; see the notes after the results.", "structure": {"cell": {"a": 6.035, "b": 6.133, "c": 8.253, "beta": 92.79}, "sites": [["Cs", "2e", 0.1503, 0.25, 0.182], ["Cs", "2e", 0.6993, 0.25, 0.4904], ["Na", "2e", 0.6287, 0.25, 0.973], ["Mn", "2e", 0.2071, 0.25, 0.7589], ["O", "2e", 0.199, 0.25, 0.5545], ["O", "2e", 0.9451, 0.25, 0.8253], ["O", "4f", 0.3468, 0.0276, 0.8332]], "relaxed_in": "r²SCAN+U (U = 1.7 eV on Mn)", "starting_structure": "a guess, made by putting other elements into another crystal's structure, and relaxing or resizing it with learned potentials"}, "values": {"sites": {"Cs1": {"Vzz_1e21_V_per_m2": 7.25, "asymmetry": 0.34, "isotope": "133Cs", "quadrupole_coupling_size_MHz": 0.601, "highest_NQR_line_MHz": 0.127}, "Cs2": {"Vzz_1e21_V_per_m2": -4.37, "asymmetry": 0.03, "isotope": "133Cs", "quadrupole_coupling_size_MHz": 0.362, "highest_NQR_line_MHz": 0.078}, "Na": {"Vzz_1e21_V_per_m2": 0.57, "asymmetry": 0.13, "Vzz_axis": "towards a neighbouring O", "isotope": "23Na", "quadrupole_coupling_size_MHz": 1.44, "highest_NQR_line_MHz": 0.723}, "Mn": {"Vzz_1e21_V_per_m2": -0.63, "asymmetry": 0.68, "isotope": "55Mn", "quadrupole_coupling_size_MHz": 5.05, "highest_NQR_line_MHz": 1.41}, "O1": {"Vzz_1e21_V_per_m2": 7.42, "asymmetry": 0.05, "isotope": "17O", "quadrupole_coupling_size_MHz": 4.59, "highest_NQR_line_MHz": 1.38}, "O2": {"Vzz_1e21_V_per_m2": 7.63, "asymmetry": 0.06, "isotope": "17O", "quadrupole_coupling_size_MHz": 4.72, "highest_NQR_line_MHz": 1.42}, "O3": {"Vzz_1e21_V_per_m2": 7.42, "asymmetry": 0.11, "isotope": "17O", "quadrupole_coupling_size_MHz": 4.59, "highest_NQR_line_MHz": 1.37}}}, "ground_state": {"method": "r²SCAN+U", "program": "dft", "energy_above_hull_meV_per_atom": 0, "magnetic_order": "ferromagnetic", "kind_of_order_is_decided_in_this_method": false}, "notes_on_the_results": {"notes": ["The remaining notes are on the crystal's structure and ground state.", "The magnetic order is undecided, since the lowest states are too close to rank with confidence.", "The gap depends on the order: in r²SCAN+U and on the same k-points, another state, with opposed spins and no net moment, has a gap that is 0.14 eV wider.", "The electrons with a U may settle in several states, and this is the lowest that a search found in this cell."]}, "run_times": {"this_property": ["r²SCAN+U single point with electric field gradients (16 atoms, 144 k-points, spin-polarised): 25 s on 16 vCPUs (Intel Xeon)."]}}